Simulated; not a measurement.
{"material": "amorphous SiO₂/largely crystalline HfO₂ with an oxide layer of 50% Mo and 50% Y", "family": "dipole layers between amorphous silica and largely crystalline hafnia", "design": {"dopant": "Y", "codopant": "Mo", "share": 50}, "added_cations_1e14_per_cm2": {"Mo": 3.63, "Y": 3.63}, "method": "Learned potentials made this structure. NEP89 quenched the two films, and PET-MAD relaxed them, and then, with every mass set to 25 u, melted the middle of the stack at 5000 K, held it at 3200 K for 4.5 ps, cooled it to 1400 K in 9 ps and then to 100 K, and relaxed it. r²SCAN at 500 eV (PAW, Γ point, dipole correction) then relaxed it for up to 12 steps, towards 0.12 eV/Å. Atoms tagged 0 stayed where the potentials put them, and those tagged 2 moved as one body. The undoped stacks' and crystalline oxides' values were calculated beforehand in the DFT code, with the same PAW files. A threshold shift is the vacuum step of a blank, which is the same stack with a layer of HfO₂, less this stack's.", "check_against_measurements": "This method missed its check: for six elements, differences between mean shifts were 0.32 V off, where 0.25 was allowed and predicting no change gives 0.44. That supports a large change's direction, and not its size. The other quantities are unchecked. No measured shift was compared for Mo. Measured with Y alone, in other stacks: −0.14 V for 0.1 nm of its oxide, and −0.22 V for 0.7 nm (Zheng et al., IEEE Transactions on Electron Devices, 2022).", "limits": "There is no silicon channel, gate metal or fixed charge, and the layer was put at the interface by hand. The potentials have no explicit long-range electrostatics. PET-MAD's energies favour large dipoles more than r²SCAN's do, so it probably exaggerates differences between layers. The slab's free faces can set its gap. The melt's height is fixed by an assumed volume for each oxide, which the added thickness mostly repeats.", "note": "This is one small glass. Its step scatters from glass to glass by 0.6 to 1.2 V, depending on the layer, so only the mean of many is a prediction. A state's shares are as the DFT code divides it among the atoms, and another division would give other shares.", "zero_of_the_shifts": "The blank only adds HfO₂ to HfO₂, which should shift nothing, yet its vacuum step lies 0.26 ± 0.05 V from that of the stack with no layer, for an unknown cause. So the zero of these shifts is unsure by about that much, and those from the blank were mostly more negative than the measured ones. This layer's mean shift is negative from the blank and positive from the stack with no layer, so the calculation doesn't show which way it moves a threshold.", "threshold_shift_of_all_cells_V": {"mean": -0.226, "standard_error": 0.074, "cells": 128, "mean_from_the_stack_with_no_layer": 0.039}, "r2SCAN": {"vacuum_step_hafnia_less_silica_eV": 0.443, "slab_gap_eV": 2.083, "highest_filled_state_shares": {"O": 0.95, "Si": 0.0, "Hf": 0.05, "Y": 0.0, "Mo": 0.0}, "lowest_empty_state_shares": {"O": 0.39, "Si": 0.0, "Hf": 0.04, "Y": 0.03, "Mo": 0.54}, "threshold_shift_V": -1.327, "largest_force_left_eV_per_angstrom": 0.091, "dopants": {"Mo": {"effective_coordination_number": 4.04, "oxygen_bond_angstrom": 1.778, "share_of_its_oxygens_on_Si": 0.0, "share_of_its_oxygens_on_Hf": 0.44}, "Y": {"effective_coordination_number": 4.9, "oxygen_bond_angstrom": 2.234, "share_of_its_oxygens_on_Si": 0.6, "share_of_its_oxygens_on_Hf": 0.1}}, "Si_O_Si_bridges": 44, "oxygens_on_one_Si": 8, "O_O_bonds": 0}, "structure_from_the_learned_potentials": {"cell_angstrom": [10.5, 10.5, 30.0], "elements": "O Si O O O O Si O O O Si O O Si O O Si Si Si O O Si O O O Si Si O Si O O O Si O O Si Si O O Si O Si O Si O O O O Si Si O O Si O O Si O O Si O O O O O O O Si O O O Si O O O Hf O O O O O Hf O O Hf O O Hf O O O Hf O O O Hf O O O Hf O Hf O O O O O O O O O O O Hf O O Hf Hf Hf O O Hf O O Hf Hf Hf Hf Hf Hf Hf O O O Hf Hf Hf O O O O O O Hf O Y O O O Y O Mo O O O O Mo O O Y Mo O O Mo O O O O O Y O", "tags": "01001000101100110111010010110011010010011000100000010010000101110110111111221222111211221221211221211122211212222211212222212122211111112111121211111111111111111111111111", "positions_angstrom": [[7.891, 5.193, 6.388], [9.259, 1.761, 10.545], [6.822, 0.282, 8.118], [1.609, 0.13, 8.069], [2.134, 1.287, 10.201], [0.536, 1.276, 5.947], [8.693, 3.921, 7.053], [8.406, 7.182, 8.09], [2.862, 8.198, 12.442], [0.491, 7.145, 7.982], [9.717, 4.467, 9.94], [7.786, 1.654, 9.94], [2.058, 3.404, 5.439], [9.74, 7.282, 9.028], [9.535, 6.09, 10.183], [6.826, 9.093, 10.263], [4.563, 2.6, 8.327], [2.271, 8.02, 11.016], [1.893, 5.079, 10.77], [7.393, 5.962, 11.619], [5.439, 8.671, 7.822], [10.397, 9.454, 11.162], [3.94, 5.146, 5.3], [1.858, 6.798, 5.709], [3.201, 5.186, 9.848], [4.308, 0.776, 5.998], [5.855, 6.231, 11.38], [1.402, 9.35, 10.616], [6.03, 9.64, 8.972], [7.02, 7.79, 5.916], [5.9, 10.335, 12.594], [5.216, 1.794, 14.333], [7.302, 1.797, 8.384], [9.602, 8.607, 9.984], [4.41, 7.724, 5.554], [0.564, 7.515, 6.386], [6.546, 9.029, 11.893], [9.622, 7.086, 5.758], [4.414, 2.258, 5.25], [3.741, 1.08, 10.496], [3.234, 0.021, 16.906], [1.221, 1.483, 8.871], [6.127, 2.892, 8.425], [3.434, 6.524, 6.036], [2.09, 4.25, 12.105], [3.928, 3.719, 7.372], [5.436, 10.142, 5.641], [4.317, 1.161, 7.59], [8.194, 6.815, 6.509], [3.628, 3.622, 5.784], [8.135, 2.38, 7.1], [1.355, 6.628, 11.045], [0.884, 2.815, 6.368], [3.536, 6.479, 7.646], [10.174, 1.542, 9.242], [1.424, 10.497, 6.447], [8.848, 4.271, 8.613], [2.868, 0.084, 5.71], [5.616, 8.594, 6.205], [9.362, 3.311, 11.072], [0.703, 9.109, 6.128], [5.547, 7.749, 12.09], [3.876, 1.292, 12.146], [4.709, 10.419, 9.861], [10.112, 3.799, 6.279], [4.188, 2.53, 9.892], [3.936, 6.468, 9.204], [1.507, 2.741, 7.884], [5.462, 6.343, 9.773], [10.348, 8.76, 12.597], [4.67, 0.512, 13.428], [3.325, 7.84, 9.807], [2.551, 2.961, 14.827], [4.526, 8.95, 19.532], [10.06, 0.557, 23.221], [8.312, 9.941, 22.934], [10.075, 0.761, 21.125], [6.56, 9.619, 24.746], [8.311, 7.217, 22.742], [8.308, 1.968, 22.734], [6.513, 1.75, 15.968], [4.385, 3.698, 19.668], [7.897, 8.78, 12.704], [4.809, 8.472, 24.323], [1.174, 6.179, 18.761], [1.525, 3.936, 20.048], [1.309, 8.473, 24.327], [1.308, 4.695, 22.936], [0.938, 5.252, 15.448], [4.809, 9.942, 22.931], [8.309, 3.219, 24.32], [9.732, 2.964, 19.865], [8.31, 4.692, 22.934], [6.433, 3.332, 17.214], [8.222, 7.009, 20.618], [3.06, 1.926, 24.69], [3.064, 7.178, 24.699], [4.976, 0.925, 19.01], [6.559, 5.806, 23.225], [3.092, 1.06, 20.952], [0.518, 8.095, 18.544], [8.095, 1.411, 14.975], [4.807, 4.694, 22.935], [6.556, 7.178, 24.694], [6.558, 1.927, 24.688], [9.649, 4.566, 17.231], [6.966, 8.274, 18.126], [4.806, 7.219, 22.739], [0.803, 9.535, 17.045], [4.807, 1.968, 22.734], [10.056, 1.925, 24.693], [1.309, 9.943, 22.934], [3.059, 0.557, 23.219], [1.306, 7.221, 22.744], [9.878, 5.827, 21.061], [8.338, 1.67, 20.505], [8.311, 8.471, 24.325], [2.963, 5.155, 19.338], [3.058, 9.619, 24.747], [1.306, 1.97, 22.737], [4.808, 3.219, 24.32], [10.061, 9.618, 24.75], [10.057, 7.176, 24.702], [10.151, 4.83, 19.346], [10.059, 5.809, 23.228], [1.097, 1.998, 20.524], [1.308, 3.221, 24.322], [6.561, 0.556, 23.219], [3.058, 5.809, 23.227], [6.401, 9.919, 19.365], [1.576, 1.239, 18.842], [3.264, 6.158, 21.029], [6.504, 0.669, 21.114], [6.312, 4.51, 18.881], [4.95, 7.279, 20.599], [4.967, 2.086, 20.637], [6.558, 4.367, 24.748], [6.454, 5.922, 21.082], [6.745, 8.461, 20.735], [9.237, 5.827, 14.285], [6.806, 3.093, 20.228], [10.058, 4.366, 24.75], [3.078, 10.453, 19.006], [3.057, 4.367, 24.75], [9.094, 6.886, 12.434], [4.893, 6.066, 18.896], [0.801, 4.348, 9.803], [5.704, 7.933, 15.387], [4.033, 7.544, 13.968], [4.89, 5.299, 12.249], [2.029, 9.768, 15.778], [9.4, 8.198, 19.558], [7.671, 6.485, 16.408], [3.841, 9.961, 14.274], [1.91, 8.963, 19.53], [6.955, 8.613, 16.388], [6.32, 10.342, 16.669], [3.711, 5.363, 14.656], [9.281, 10.327, 14.003], [9.315, 5.919, 16.098], [8.119, 5.488, 19.154], [0.94, 0.096, 14.608], [2.467, 4.506, 15.656], [9.694, 0.487, 11.517], [10.225, 7.273, 16.707], [8.463, 8.993, 15.546], [7.981, 0.564, 18.951], [2.948, 4.414, 17.358], [3.861, 3.613, 13.01], [2.403, 8.072, 15.447]]}, "structure_after_r2SCAN": {"cell_angstrom": [10.5, 10.5, 30.0], "elements": "O Si O O O O Si O O O Si O O Si O O Si Si Si O O Si O O O Si Si O Si O O O Si O O Si Si O O Si O Si O Si O O O O Si Si O O Si O O Si O O Si O O O O O O O Si O O O Si O O O Hf O O O O O Hf O O Hf O O Hf O O O Hf O O O Hf O O O Hf O Hf O O O O O O O O O O O Hf O O Hf Hf Hf O O Hf O O Hf Hf Hf Hf Hf Hf Hf O O O Hf Hf Hf O O O O O O Hf O Y O O O Y O Mo O O O O Mo O O Y Mo O O Mo O O O O O Y O", "tags": "01001000101100110111010010110011010010011000100000010010000101110110111111221222111211221221211221211122211212222211212222212122211111112111121211111111111111111111111111", "positions_angstrom": [[7.891, 5.193, 6.388], [9.275, 1.737, 10.544], [6.822, 0.282, 8.118], [1.609, 0.13, 8.069], [2.134, 1.265, 10.189], [0.536, 1.276, 5.947], [8.693, 3.921, 7.053], [8.406, 7.182, 8.09], [2.936, 8.149, 12.439], [0.491, 7.145, 7.982], [9.721, 4.457, 9.943], [7.798, 1.65, 9.934], [2.058, 3.404, 5.439], [9.74, 7.282, 9.028], [9.584, 6.09, 10.175], [6.881, 9.076, 10.209], [4.563, 2.6, 8.327], [2.316, 7.953, 11.033], [1.938, 5.003, 10.749], [7.441, 5.85, 11.526], [5.439, 8.671, 7.822], [10.436, 9.409, 11.138], [3.94, 5.146, 5.3], [1.858, 6.798, 5.709], [3.221, 5.112, 9.79], [4.308, 0.776, 5.998], [5.912, 6.164, 11.296], [1.449, 9.279, 10.604], [6.03, 9.64, 8.972], [7.02, 7.79, 5.916], [5.944, 10.263, 12.488], [5.327, 1.686, 14.177], [7.302, 1.797, 8.384], [9.63, 8.63, 9.928], [4.41, 7.724, 5.554], [0.564, 7.515, 6.386], [6.608, 8.957, 11.836], [9.622, 7.086, 5.758], [4.414, 2.258, 5.25], [3.734, 1.008, 10.474], [3.305, -0.376, 16.862], [1.221, 1.483, 8.871], [6.127, 2.892, 8.425], [3.434, 6.524, 6.036], [2.196, 4.119, 12.034], [3.928, 3.719, 7.372], [5.436, 10.142, 5.641], [4.317, 1.161, 7.59], [8.194, 6.815, 6.509], [3.628, 3.622, 5.784], [8.135, 2.38, 7.1], [1.428, 6.545, 11.065], [0.884, 2.815, 6.368], [3.536, 6.479, 7.646], [10.173, 1.552, 9.221], [1.424, 10.497, 6.447], [8.848, 4.271, 8.613], [2.868, 0.084, 5.71], [5.616, 8.594, 6.205], [9.369, 3.292, 11.062], [0.703, 9.109, 6.128], [5.606, 7.677, 11.957], [3.87, 1.145, 12.11], [4.704, 10.367, 9.822], [10.112, 3.799, 6.279], [4.208, 2.472, 9.901], [3.961, 6.409, 9.19], [1.507, 2.741, 7.884], [5.503, 6.238, 9.69], [10.395, 8.661, 12.542], [4.716, 0.37, 13.37], [3.377, 7.768, 9.826], [2.724, 2.565, 14.589], [4.475, 8.474, 19.558], [10.039, -0.001, 23.088], [8.292, 9.382, 22.801], [10.039, 0.238, 20.984], [6.54, 9.06, 24.612], [8.29, 6.659, 22.609], [8.287, 1.409, 22.601], [6.61, 1.539, 15.798], [4.342, 3.198, 19.576], [7.947, 8.694, 12.652], [4.788, 7.913, 24.19], [1.154, 5.664, 18.577], [1.491, 3.416, 19.869], [1.288, 7.915, 24.193], [1.288, 4.136, 22.803], [0.913, 4.621, 15.228], [4.788, 9.383, 22.798], [8.288, 2.66, 24.187], [9.698, 2.448, 19.699], [8.289, 4.134, 22.801], [6.451, 2.99, 17.141], [8.228, 6.456, 20.478], [3.04, 1.368, 24.557], [3.043, 6.619, 24.566], [4.958, 0.415, 18.894], [6.539, 5.248, 23.092], [3.058, 0.534, 20.824], [0.514, 7.581, 18.29], [8.248, 1.312, 14.868], [4.786, 4.135, 22.802], [6.535, 6.62, 24.56], [6.538, 1.368, 24.555], [9.628, 4.192, 17.055], [6.738, 7.98, 17.788], [4.785, 6.66, 22.606], [0.848, 9.123, 16.837], [4.786, 1.409, 22.601], [10.035, 1.366, 24.56], [1.288, 9.384, 22.8], [3.038, -0.001, 23.086], [1.285, 6.662, 22.611], [9.872, 5.278, 20.915], [8.316, 1.153, 20.367], [8.29, 7.912, 24.192], [2.922, 4.651, 19.204], [3.037, 9.061, 24.613], [1.285, 1.411, 22.603], [4.787, 2.66, 24.187], [10.04, 9.059, 24.616], [10.036, 6.617, 24.569], [10.133, 4.319, 19.186], [10.038, 5.25, 23.095], [1.051, 1.493, 20.406], [1.287, 2.662, 24.189], [6.54, -0.003, 23.085], [3.037, 5.25, 23.094], [6.356, 9.408, 19.285], [1.51, 0.693, 18.743], [3.229, 5.617, 20.9], [6.49, 0.135, 20.995], [6.272, 4.061, 18.869], [4.911, 6.754, 20.501], [4.951, 1.578, 20.516], [6.538, 3.808, 24.615], [6.435, 5.366, 20.921], [6.759, 7.887, 20.54], [9.259, 5.42, 14.064], [6.77, 2.566, 20.132], [10.038, 3.807, 24.617], [3.045, 9.951, 18.947], [3.036, 3.808, 24.617], [9.102, 6.79, 12.454], [4.841, 5.596, 18.776], [0.803, 4.315, 9.799], [6.009, 7.62, 14.913], [4.129, 7.222, 13.835], [4.912, 5.291, 12.199], [2.144, 9.444, 15.674], [9.358, 7.557, 19.249], [7.883, 6.286, 16.241], [3.957, 9.801, 14.241], [1.893, 8.398, 19.308], [7.064, 8.357, 16.096], [6.405, 10.067, 16.172], [3.704, 5.059, 14.567], [9.472, 10.209, 14.058], [9.427, 5.527, 15.88], [8.098, 4.969, 19.02], [1.12, -0.102, 14.53], [2.507, 4.05, 15.49], [9.746, 0.444, 11.474], [10.511, 6.811, 16.349], [8.694, 8.75, 15.484], [7.923, 0.052, 18.806], [2.946, 3.907, 17.193], [3.999, 3.455, 12.87], [2.573, 7.759, 15.312]]}, "run_times": ["melt and quench of 2 cells with the learned potential PET-MAD, 64 runs (170 atoms): 2,051 to 5,493 s each on 4 vCPUs (AMD EPYC, Intel Xeon).", "r²SCAN relaxation, 128 runs (170 atoms): 131 to 1,350 s each on 16 vCPUs (AMD EPYC, Intel Xeon).", "HSE06 single point, 4 runs (170 atoms): 487 to 845 s each on 16 vCPUs (AMD EPYC, Intel Xeon)."]}